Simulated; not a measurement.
{"formula": "CsNa2Cu3P2", "space_group": "R-3m", "property": "refractive index and optical absorption", "method": {"name": "r²SCAN by independent particles, moved to HSE06's gap, without excitons, local fields, phonons or spin–orbit coupling", "program": "dft", "known_error": "In our tests on 54 crystals with direct gaps over 1.2 eV, it missed the refractive index measured below the gap by 3% on average, while Abbe numbers were about a quarter too high, and absorption near the edge was often only half the measured."}, "notes": ["The onsets share the error of HSE06's gap. In our tests on 80 compounds of Cu or Ag, HSE06 missed the measured gap by 0.35 eV on average, and was usually too narrow.", "Coordinates of k are in the reciprocal axes of the conventional cell."], "caution": "Some of these results are doubtful; see the notes after them.", "structure": {"cell": {"a": 5.228, "c": 23.025}, "sites": [["Cs", "3a", 0, 0, 0], ["Na", "6c", 0, 0, 0.4293], ["Cu", "9d", 0.5, 0, 0.5], ["P", "6c", 0, 0, 0.2391]], "relaxed_in": "r²SCAN", "starting_structure": "a calculated one, made by putting other elements into a structure from the Materials Project or the Crystallography Open Database and relaxing it with the learned potential PET-OMat"}, "values": {"refractive_index_at_long_wavelengths": 2.92, "electronic_permittivity": 8.57, "refractive_index_at_589_nm": 4.15, "refractive_index_at_589_nm_by_polarisation": {"across c": 4.7, "along c": 3.04}, "birefringence_at_long_wavelengths": 0.441, "birefringence_at_589_nm": 1.654, "abbe_number": null, "onset_of_direct_absorption_at_1_per_μm_eV": 1.15, "onset_above_band_gap_eV": 0.01, "onset_of_direct_absorption_at_10_per_μm_eV": 2.06, "direct_absorption_at_589_nm_per_μm": 15, "efficiency_of_an_ideal_solar_cell_0.5_μm_thick_by_direct_absorption_percent": 32.6}, "ground_state": {"method": "r²SCAN", "program": "dft", "energy_above_hull_meV_per_atom": 0, "magnetic_order": "none"}, "notes_on_the_results": {"notes": ["Every transition is moved up by 0.60 eV, which makes the least direct gap 1.13 eV, as in HSE06. That is also its band gap.", "The transition across r²SCAN's least direct gap, at the zone-boundary point k = (0, 0, 1.5), is allowed: its Kane energy 2|p|²/m is 2.61 eV, as a mean over polarisations (3.9 across c and 0.00 along c). That is summed over the 2 transitions within about 0.03 eV of the lowest.", "Some polarisation reaches 1 per μm at 1.14 eV, and at 2.17 eV all of them do, a spread of 1.03 eV. By axis, it is first reached at 1.14 eV across c and 2.17 eV along c.", "Up to 8 eV, the mean ε₂, smoothed by 0.1 eV, has peaks of 10 at 2.3 eV, 8.4 at 3.1 eV, 7.8 at 4.4 eV and 4.4 at 6.3 eV.", "Light of 589 nm lies above the direct gap, so the index there is the real part of a complex one, which we haven't tested and which can change fast with the wavelength. The mean index doesn't rise from 656 nm to 486, where it is 3.51 and 3.16, so it has no Abbe number.", "The mean indices, the absorption, its onsets and the efficiency are from n and k averaged over the three principal polarisations, whose permittivities are the eigenvalues of the complex tensor. The electronic permittivity is the mean of those eigenvalues in the static limit, and so needn't be the mean index squared. At 589 nm the three polarisations have indices of 3.04, 4.70 and 4.70, and coefficients 4πk/λ of 0.54, 22 and 22 per μm. Where the polarisations differ much, a real film or powder can be far from their mean, depending on its grains' size and orientation.", "Sunlight (AM1.5G) offers 43.2 mA/cm² above the band gap of 1.13 eV, of which a film 500 nm thick on a mirror, with no reflection at its front, absorbs 42.1. With only the radiative loss of a perfect absorber with that gap, a film's efficiency would be 32.6%. That is as uncertain as the absorption near the edge.", "The shift exceeds the gap that it corrects, so the strength of the absorption near the edge is uncertain.", "The remaining notes are on the crystal's structure and ground state.", "At its size, the gap in r²SCAN is typically 20 to 40% too narrow, by our tests, and can be under half the real one."]}, "run_times": {"this_property": ["HSE06 single point with band energies (8 atoms, 108 k-points, bands at 1 k-point): 23 s on 16 vCPUs (Intel Xeon).", "r²SCAN single point with independent-particle optics (8 atoms, 196 k-points, 82 bands, k·p interpolation between the k-points): 35 s on 4 vCPUs (Intel Xeon).", "r²SCAN single point with independent-particle optics (8 atoms, 196 k-points, 1 k-point for the optics, 13 empty bands): 14 s on 4 vCPUs (Intel Xeon).", "Together these used 9.4 vCPU-minutes."]}}